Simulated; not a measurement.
{"formula": "MgNi4P3", "space_group": "P4/mmm", "property": "optical response and colour of a metal", "method": {"name": "r²SCAN", "program": "dft", "known_error": "In our tests on 21 metals, its reflectance near 633 nm missed the measured one by 4 percentage points in the median, but by 19 to 28 in copper, TiN and AuAl₂, and in an earlier test by 38 in VN."}, "notes": ["The spectrum is that of independent particles, without local fields or spin–orbit coupling. The free electrons' damping isn't calculated, but taken as 0.1 eV. The transitions between bands are smeared by 0.1 eV, and their lifetimes, which would smooth peaks and dips, are left out.", "A reflectance is a flat surface's at normal incidence, and the colour is that of its mirror reflection in daylight. They and ε are means over polarisations. The film is free-standing and has that mean ε, and the sunlight is AM1.5G. The sphere is far smaller than the wavelength, and a value for a range is a mean over photon energy. The dip is the lowest clear local minimum from 390 to 750 nm, and its place is only rough.", "The lowest plasmon is taken as the first energy at which ε₁ rises through zero with an ε₂ under 2, or under 5 if that zero is sharp. The strongest peak of energy loss can lie far higher. Over 8 eV ε₁ often grazes zero, so the plasmon can be many eV wide, and another zero could have counted. Its energy hasn't been tested against measurement."], "values": {"unscreened_plasma_energy_of_free_electrons_eV": 4.84, "least_unscreened_plasma_energy_over_polarisations_eV": 3.9, "polarisation_of_plasmon_and_onset": "across c", "lowest_plasmon_eV": 20.73, "interband_onset_eV": null, "reflectance_percent": {"450 nm": 43, "550 nm": 35, "633 nm": 45, "650 nm": 46}, "permittivity_at_633_nm": {"ε1": -2.0, "ε2": 9.2}, "dip_in_reflectance": {"wavelength_nm": 540, "reflectance_percent": 35}, "interband_ε2": {"0.5 eV": 63, "0.75 eV": 32, "1 eV": 27, "1.25 eV": 17, "1.5 eV": 15, "2 eV": 8.5, "3 eV": 14, "5 eV": 8.1}, "plasmonic_quality_−ε1/ε2_at_633_nm": 0.22, "colour_CIELAB": {"L*": 67, "a*": 9, "b*": -6, "C*": 11}, "sunlight_absorbed_by_an_opaque_piece_percent": 44, "daylight_through_a_10_nm_film_percent": 47, "width_of_hyperbolic_range_eV": 0.0, "absorption_of_a_small_sphere_in_water_um2_per_um3": {"400 to 700 nm": 18, "700 to 1350 nm": 8.1}, "mean_interband_ε2_from_800_to_2500_nm": 28}, "structure": {"cell": {"a": 3.791, "c": 6.99}, "sites": [["Mg", "1a", 0, 0, 0], ["Ni", "4i", 0, 0.5, 0.3155], ["P", "1b", 0, 0, 0.5], ["P", "2h", 0.5, 0.5, 0.156]], "relaxed_in": "r²SCAN", "starting_structure": "a calculated one from the Alexandria database"}, "ground_state": {"method": "r²SCAN", "program": "dft", "energy_above_hull_meV_per_atom": 7, "magnetic_order": "none"}, "notes_on_the_results": {"notes": ["The free electrons' plasma energy is 4.84 eV (5.2 across c and 3.9 along c). The plasmon is given for light polarised across c, where the crystal conducts best. That polarisation's ε₁ first rises through zero at 1.95 eV, but with an ε₂ of 8.0 that is too damped to count as a plasmon. The lowest zero that is sharp, or has little loss, is the plasmon at 20.73 eV.", "Up to 8 eV, the mean ε₂ of the transitions between bands has a local peak of 14 at 2.8 eV. For light polarised across c, the ε₂ of the transitions between bands is already over 1 at 0.3 eV, the lowest energy that is looked at, so no onset is given. A clear window, in which it stays under 1 just above the plasmon, is looked for only where the plasmon lies under 5 eV.", "At 633 nm, by axis, ε is 0.08 + 8.0i across c and −6.3 + 12i along c. Depending on the polarisation, it reflects 38% across c and 58% along c, a contrast of 20 points.", "Between 0.5 and 5 eV, a small sphere of it in water absorbs with its most prominent peak at 2.04 eV, where its cross-section for each volume is 21 μm² per μm³ and ε is 1.1 + 7.3i for the polarisation that absorbs most. By 5 eV that cross-section has risen further, to 51. The sphere's plasmon needs ε₁ near −3.5 and a small ε₂.", "From 6.01 eV to 7.26 eV, ε₁ is negative for one polarisation and positive for another, and that is the widest of several such stretches. But to count as hyperbolic it has to be larger in size than ε₂ in both, and no such range is 0.05 eV wide. Within that stretch it comes nearest at 6.88 eV, where ε is 0.88 + 5.4i across c and −0.82 + 5.0i along c."]}, "run_times": {"this_property": ["r²SCAN single point with independent-particle optics (8 atoms, 576 k-points, 104 bands, k·p interpolation between the k-points): 66 s on 4 vCPUs (AMD EPYC)."]}}